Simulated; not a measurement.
{"formula": "PbCdAs2O7", "space_group": "P-1", "property": "relaxed structure and formation energy", "method": {"name": "r²SCAN", "program": "dft", "known_error": "On oxides and halides in our tests, it missed measured formation enthalpies by 0.07 eV per atom and volumes by 1% on average. Its competing phases and elements may have used any of our builds. Put on one zero, their energies agreed within 0.13 meV per atom in nine of ten, but about one magnetic run in fifty ended in another state."}, "notes": ["A learned potential took the relaxation's first steps, and DFT finished it. No distortion of lower symmetry was looked for, except any that an order of spins or orbitals brings, so the crystal may be unstable against one.", "The values with spin–orbit coupling rest on a further run, with no atom moved. All the others leave it out. In our tests on four compounds of Pb, formation energies lay 0.12 eV per atom below measured enthalpies on average without the coupling, and 0.03 below with it.", "The hull is built from a list of measured and predicted phases of these elements, in the same method. Most of those were relaxed by a learned potential and then loosely by DFT, which in a few left the potential's cell as it was.", "Without spin–orbit coupling, which lowers free atoms of Tl, Pb, Bi and Po, the cohesive energy is too high.", "A label such as As1 counts that element's sites, in the structure's order.", "The formation energy is relative to fcc Pb, hcp Cd, black As (not its usual form) and O₂ molecules.", "Our list of phases has no other structure of this formula, so none was compared.", "The gap in r²SCAN is typically 20 to 30% too narrow, by our tests."], "structure": {"cell": {"a": 5.858, "b": 7.149, "c": 7.555, "alpha": 101.13, "beta": 91.68, "gamma": 98.13}, "sites": [["Pb", "2i", 0.2263, 0.2774, 0.4345], ["Cd", "2i", 0.1776, 0.1658, 0.8974], ["As", "2i", 0.2908, 0.67, 0.8893], ["As", "2i", 0.3311, 0.7805, 0.3186], ["O", "2i", 0.0935, 0.8213, 0.8865], ["O", "2i", 0.1148, 0.9107, 0.3237], ["O", "2i", 0.2054, 0.4486, 0.7695], ["O", "2i", 0.2953, 0.6168, 0.1089], ["O", "2i", 0.3285, 0.6405, 0.4723], ["O", "2i", 0.4037, 0.0916, 0.6677], ["O", "2i", 0.4397, 0.2266, 0.1363]], "relaxed_in": "r²SCAN", "before_relaxation": {"source": "a guess, made by putting other elements into another crystal's structure, and relaxing or resizing it with learned potentials", "space_group": "P-1", "cell": {"a": 5.829, "b": 7.169, "c": 7.543, "alpha": 101.06, "beta": 90.58, "gamma": 98.46}, "sites": [["Pb", "2i", 0.2247, 0.2717, 0.4388], ["Cd", "2i", 0.1818, 0.1669, 0.8992], ["As", "2i", 0.2896, 0.669, 0.888], ["As", "2i", 0.3229, 0.7763, 0.3184], ["O", "2i", 0.0906, 0.8184, 0.8843], ["O", "2i", 0.1051, 0.9058, 0.3277], ["O", "2i", 0.2105, 0.4466, 0.7701], ["O", "2i", 0.2888, 0.6158, 0.1081], ["O", "2i", 0.317, 0.6355, 0.4715], ["O", "2i", 0.4117, 0.0923, 0.6699], ["O", "2i", 0.4398, 0.2243, 0.1374]]}}, "values": {"formation_energy_eV_per_atom": -1.438, "energy_above_hull_meV_per_atom": 0, "cohesive_energy_eV_per_atom": 4.12, "band_gap_eV": 3.48, "gap_is_direct": false, "least_direct_gap_eV": 3.6, "density_g_per_cm3": 6.29, "volume_Å3_per_atom": 13.95, "magnetic_order": "none", "formation_energy_with_spin_orbit_eV_per_atom": -1.403, "band_gap_with_spin_orbit_eV": 3.4, "least_direct_gap_with_spin_orbit_eV": 3.52, "dimensions_of_bonding": 3, "is_polar": false, "nearest_neighbours_Å": {"As–O": 1.66, "Cd–O": 2.24, "Pb–O": 2.54}, "neighbours": {"Pb": "7 O at 2.54 to 2.93 Å [1 more O at 3.09 Å]", "Cd": "6 O at 2.24 to 2.43 Å [CdO₆ octahedron, angles 77 to 110°]", "As1 and As2": "4 O at 1.66 to 1.77 Å [AsO₄ tetrahedron, angles 99 to 117°]", "O1": "1 As at 1.69 Å, 2 Cd at 2.31 and 2.43 Å and 1 Pb at 2.93 Å", "O2, O3, O6 and O7": "1 As at 1.66 to 1.68 Å, 1 Cd at 2.24 to 2.39 Å and 1 Pb at 2.58 to 2.67 Å", "O4": "2 As at 1.77 Å (128° apart)", "O5": "1 As at 1.67 Å and 2 Pb at 2.54 and 2.63 Å"}, "shortest_distances_of_other_pairs_Å": {"Pb–As": 3.27, "Cd–Cd": 3.54, "Pb–Cd": 3.74}, "lowest_mixture_of_other_formulas": [{"formula": "Pb3(AsO4)2", "space_group": "P2_1/c", "share_of_atoms": 0.394, "formation_energy_eV_per_atom": -1.453, "structure_is_from": "the Materials Project"}, {"formula": "Cd2As2O7", "space_group": "P-1", "share_of_atoms": 0.333, "formation_energy_eV_per_atom": -1.427, "structure_is_by_analogy": true}, {"formula": "CdAs2O6", "space_group": "P-31m", "share_of_atoms": 0.273, "formation_energy_eV_per_atom": -1.408, "structure_is_from": "the Materials Project"}], "energy_above_that_mixture_meV_per_atom": -6}, "notes_on_the_results": {"notes": ["Through its 7 O, Pb shares edges with 1 Pb, 3 Cd and 1 As, and corners with 5 As. Through its 6 O, Cd shares edges with 3 Pb and 1 Cd, and corners with 6 As. Through its 4 O, As1 shares corners with 3 Pb, 4 Cd and 1 As (As–O–As 128°). Through its 4 O, As2 shares an edge with 1 Pb, and corners with 2 Pb, 2 Cd and 1 As (As–O–As 128°).", "The Cd₂As₂O₇ in the mixture lies 7 meV per atom below a measured form, which is in space group C2/m (COD 2200093).", "The relaxed crystal is itself among the listed phases, one built by analogy with a form of SrCdAs₂O₇.", "No moments survive from a start with parallel spins.", "The band gap is indirect, from a point near k = (−0.44, 0.24, 0.1) to the zone-boundary point k = (0, 0, 0.5). The least direct gap lies at the zone-boundary point k = (0, 0, 0.5). Here k is in the reciprocal axes of the conventional cell."]}, "run_times": {"relaxation_and_ground_state": ["The learned potential PET-MAD, first guess at the structure, which DFT may not use (22 atoms): 13 s on 4 vCPUs (AMD EPYC).", "r²SCAN single point (22 atoms, 36 k-points, spin-polarised): 7 s on 16 vCPUs (AMD EPYC).", "r²SCAN single point (22 atoms, 24 k-points): 19 s on 4 vCPUs (Intel Xeon).", "r²SCAN relaxation, 2 runs (22 atoms): 16 s (36 k-points, 7 steps) and 27 s (144 k-points, 2 steps) on 16 vCPUs (Intel Xeon).", "r²SCAN single point with band energies, 2 runs (22 atoms, 36 k-points): 11 s (bands at 29 k-points) and 24 s (bands at 145 k-points) on 16 vCPUs.", "r²SCAN+SOC single point with band energies (22 atoms, 24 k-points, bands at 14 k-points): 13 s on 16 vCPUs (AMD EPYC).", "Together these used 28 vCPU-minutes."]}}